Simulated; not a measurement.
{"formula": "Sc2Se3", "space_group": "Fddd", "property": "point defect", "of": {"defect": "Mg on Sc's site", "site": ["Sc", "16g", 0.125, 0.125, 0.3762]}, "method": {"name": "HSE06 supercell at one k-point, with the atoms held where r²SCAN left them after a search in PBEsol, and corrected for its size", "program": "VASP 6.6.1, with our DFT code for the band gap and the permittivities, and pydefect 0.10.1 for the correction", "known_error": "Only two deep acceptors' levels were checked, which were 0.06 and 0.13 eV deeper than measured."}, "notes": ["Only the nearest neighbours are listed, so longer bonds may be left out.", "A shallow level's depth isn't the hybrid's own, since the model takes its mass and permittivity from the study in r²SCAN."], "caution": "Some of these results are doubtful; see the notes after them.", "values": {"host_band_gap_eV": 1.46, "stable_charges": [0, -1], "transition_levels": [{"charges": "0/-1", "above_valence_band_eV": 0.01, "below_conduction_band_eV": 1.44, "kind": "shallow acceptor"}]}, "structure": {"origin_choice": 2, "cell": {"a": 7.724, "b": 10.88, "c": 23.077}, "sites": [["Sc", "16g", 0.125, 0.125, 0.042], ["Sc", "16g", 0.125, 0.125, 0.3762], ["Se", "16e", 0.3704, 0.125, 0.125], ["Se", "32h", 0.1198, 0.3722, 0.2066]], "relaxed_in": "r²SCAN", "starting_structure": "a calculated one from the Materials Project"}, "ground_state": {"method": "r²SCAN", "program": "our DFT code", "energy_above_hull_meV_per_atom": 0, "magnetic_order": "none"}, "notes_on_the_results": {"notes": ["Charges from +1 to −1 were calculated, in a supercell of 60 atoms whose images lie 10.9 Å apart. There, at one mean-value k-point, away from Γ, VASP relaxed eight defect structures with PBEsol, and then, with r²SCAN, the best at each charge that the defect held. A relaxation stops, often at its first step in the second functional, once it is predicted to gain under 4 meV more in the first or 8 meV in the second, and that gain is counted. One that runs out of steps may have up to 50 meV left. The size correction (after Kumagai and Oba) uses a static permittivity of 21 to 22 by axis. Of two sites it is on the one that is lowest at a charge of −1, by 0.10 eV in PBEsol. Its other charges were started only there, and on another site its levels may differ.", "VASP then ran HSE06 on two of the defect's structures and on the perfect cell, with the atoms held. Those are the states that were stable in r²SCAN or might become so, and the hybrid hasn't tested any other charge. The valence-band top is the perfect cell's highest level, moved by r²SCAN's step from its k-point to the true top, and the gap of 1.5 eV is HSE06's by our DFT code.", "As the Fermi level rises through the gap, the defect's charge goes from 0 to −1. (0/−1) is shallow: no deeper state of its hole was found, and a hydrogen-like model with a calculated band mass of 0.49 free-electron masses binds it by roughly 0.015 eV. No positive state was found to be stable in the gap.", "Counting from the valence-band top, the study from r²SCAN's energies, in the same gap, has (0/−1) shallow, about 0.015 eV from the valence-band top by a hydrogen-like model.", "At a charge of −1, it has 6 Se at 2.70 to 2.77 Å, where Sc had 6 Se at 2.69 to 2.72 Å.", "In HSE06 some of the charge is in a band at a charge of 0, so that state is left out.", "These further numbers aren't settled. A state at a charge of 0 isn't counted, since some of the charge is in a band. If it is counted, then by HSE06's own states, at 0 and −1, (0/−1) lies 0.02 eV inside the valence band. The energy of so spread a hole depends on the cell. At its one k-point, the perfect crystal's highest filled level lies 0.21 eV below the valence-band top, and the hole gains up to 0.09 eV by exchange with itself.", "The remaining notes are on the crystal's structure and ground state.", "At its size, the gap in r²SCAN is typically 20 to 40% too narrow, by our tests, and can be under half the real one."]}, "run_times": {"this_property": ["Our DFT code, r²SCAN single point (20 atoms, 25 k-points): 17 s on 4 vCPUs (Intel Xeon Platinum 8488C).", "Our DFT code, HSE06 single point (20 atoms, 32 k-points): 48 min on 32 vCPUs (AMD EPYC).", "Our DFT code, r²SCAN single point with band energies (20 atoms, 63 k-points, bands at 4 k-points): 27 s on 4 vCPUs (AMD EPYC).", "Our DFT code, r²SCAN DFPT Γ-point phonons, permittivity and Born charges with their ground state (20 atoms, 48 k-points, further k-points of its own for the field's response): 8 s on one H100 GPU.", "pydefect, finite-size charge corrections, 8 runs: 2 to 3 s each on 4 vCPUs, summing to 22 s.", "Its runs, timed or not, include those on the perfect crystal, and the semilocal search for the defect's structures."]}}